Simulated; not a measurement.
{"formula": "KClO3", "space_group": "P2_1/m", "property": "relaxed structure and ground state", "method": {"name": "LAK", "program": "VASP 6.6.1", "in_general": "The crystal is relaxed with density functional theory in VASP, a plane-wave PAW code, using LAK, a meta-GGA functional, with spin. DFT starts from a learned potential's guess (PET-MAD or PET-OMat) where that lies near the starting structure, and from the starting structure too where the guess goes far. A few collinear magnetic orders are tried wherever a moment survives, and the relaxation keeps the starting symmetry unless such an order lowers it. All this is at 0 K, for perfectly ordered crystals, without zero-point energy, spin–orbit coupling, a Hubbard U or long-range dispersion forces. VASP gives the energies, forces and stresses, and our own optimiser moves the atoms and the cell, with the stress corrected for the finite cutoff."}, "values": {"volume_Å3_per_atom": 16.31, "density_g_per_cm3": 2.49, "formation_energy_eV_per_atom": -0.832, "band_gap_eV": 6.0, "least_direct_gap_eV": 6.02, "magnetic_order": "none"}, "structure": {"cell": {"a": 4.585, "b": 5.514, "c": 6.76, "beta": 107.36}, "sites": [["K", "2e", 0.1492, 0.25, 0.2888], ["Cl", "2e", 0.4456, 0.25, 0.8267], ["O", "2e", 0.7853, 0.25, 0.8794], ["O", "4f", 0.3357, 0.0332, 0.6943]], "relaxed_in": "LAK", "starting_structure": "a measured one from the Crystallography Open Database", "before_relaxation": {"space_group": "P2_1/m", "cell": {"a": 4.63, "b": 5.568, "c": 6.968, "beta": 108.37}, "sites": [["K", "2e", 0.1469, 0.25, 0.2914], ["Cl", "2e", 0.4465, 0.25, 0.8255], ["O", "2e", 0.7844, 0.25, 0.8835], ["O", "4f", 0.3399, 0.0361, 0.6943]]}}, "measured": ["Measured at an unlisted temperature: a = 4.630 Å, b = 5.568 Å, c = 6.968 Å and β = 108.37° (Acta Crystallographica B 37, 913, 1981; COD 2106873). The relaxed volume is 4.3% smaller. In the measured cell, the relaxed fractional coordinates put every atom within 0.03 Å of its measured place."], "notes_on_the_results": {"notes": ["Relaxed KClO₃: space group P2_1/m, 10 atoms in the primitive cell, 16.31 Å³ per atom, 2.49 g/cm³", "Neighbours: K has 9 O at 2.75 to 3.03 Å. Cl has 3 O at 1.49 Å. O1 has 1 Cl at 1.49 Å and 3 K (1 at 2.77 and 2 at 3.03 Å). O2 has 1 Cl at 1.49 Å and 3 K (1 at 2.75, 1 at 2.80 and 1 at 2.88 Å).", "Formation energy: −0.832 eV per atom, from bcc K (space group Im-3m), Cl₂ molecules and O₂ molecules.", "Magnetism: no moments survive from a start with parallel spins.", "Band gap (LAK): 6.00 eV, indirect, from a point near k = (0.5, 0.13, −0.5) to a point near k = (0.49, 0.32, −0.46). At their nearest, the two edges' k-points lie 0.22 Å⁻¹ apart. The least direct gap is 6.02 eV, at a point near k = (0.5, 0.28, −0.49). Here k is in the reciprocal axes of the conventional cell."]}, "run_times": {"this_calculation": ["VASP, LAK single point, 2 runs (10 atoms): 2.4 min (36 k-points, spin-polarised, light settings) and 3.4 min (144 k-points) on 4 vCPUs (AMD EPYC).", "The learned potential PET-OMat, finite-difference Hessian to precondition DFT's relaxation (10 atoms): 15 s on 4 vCPUs (AMD EPYC).", "VASP, LAK relaxation (10 atoms, 36 k-points, 6 steps): 7.2 min on 4 vCPUs (AMD EPYC).", "VASP, LAK single point with band energies (10 atoms, 60 k-points, bands at 196 k-points): 14 min on 4 vCPUs (AMD EPYC).", "Together these used 1.8 vCPU-hours."]}}